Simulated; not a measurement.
{"formula": "Hf2Pd8P", "space_group": "Immm", "property": "Bader charges", "method": {"name": "r²SCAN, with Bader's analysis of the density", "program": "our DFT code", "known_error": "In our tests on over 100 crystals, our DFT code's and VASP's mean charges of an element differed by 0.01 e in the median, and by about 0.3 e at most, in perchlorates, where our DFT code's match a calculation with all the electrons."}, "notes": ["Sites are numbered by element in the order of the structure's list, and are given only where an element's atoms differ by 0.05 e or more.", "A Bader charge is not an oxidation state: in a salt it's usually smaller, and in an alloy it also counts how the atoms share the space.", "Our own script averages the atoms' charges, and gives any maximum of the density on a bond between two like atoms of a non-metal or metalloid to those atoms.", "Electrons between the atoms, as in an electride, count as an atom's unless the density has a maximum there.", "The values leave out spin–orbit coupling."], "values": {"mean_charges_e": {"Hf": 1.86, "Pd": -0.47, "P": 0.06}, "charges_of_unlike_sites_e": {"Pd1": -0.3, "Pd2": -0.61, "Pd3": -0.49}, "mean_basin_volumes_Å3": {"Hf": 12.5, "Pd": 17.1, "P": 12.5}}, "structure": {"cell": {"a": 4.597, "b": 5.633, "c": 13.456}, "sites": [["Hf", "4i", 0, 0, 0.188], ["Pd", "4g", 0, 0.255, 0], ["Pd", "4j", 0.5, 0, 0.3084], ["Pd", "8l", 0, 0.2565, 0.3708], ["P", "2c", 0.5, 0.5, 0]], "relaxed_in": "r²SCAN", "starting_structure": "a calculated one from the Alexandria database"}, "ground_state": {"method": "r²SCAN", "program": "our DFT code", "energy_above_hull_meV_per_atom": 63, "magnetic_order": "none"}, "run_times": {"this_property": ["Our DFT code, r²SCAN single point with Bader charges (11 atoms, 540 k-points): 29 s on 4 vCPUs (AMD EPYC)."]}}